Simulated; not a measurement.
{"formula": "PbF2", "space_group": "Fm-3m", "property": "relaxed structure and ground state", "method": {"name": "optB88-vdW", "program": "VASP 6.6.1", "in_general": "The crystal is relaxed with density functional theory in VASP, a plane-wave PAW code, using optB88-vdW, a nonlocal van der Waals functional, with spin. DFT starts from a learned potential's guess (PET-MAD or PET-OMat) where that lies near the starting structure, and from the starting structure too where the guess goes far. A few collinear magnetic orders are tried wherever a moment survives, and the relaxation keeps the starting symmetry unless such an order lowers it. All this is at 0 K, for perfectly ordered crystals, without zero-point energy, spin–orbit coupling or a Hubbard U. VASP gives the energies, forces and stresses, and our own optimiser moves the atoms and the cell, with the stress corrected for the finite cutoff.", "caveats": ["Spin–orbit coupling, which is left out, may narrow this gap. In our tests on 186 insulators with lead, pooled over methods from PBE and r²SCAN to hybrids and G₀W₀, it took 0.3 eV off the gap in the median, and up to 1.4."]}, "structure": {"cell": {"a": 5.956}, "sites": [["Pb", "4a", 0, 0, 0], ["F", "8c", 0.25, 0.25, 0.25]], "relaxed_in": "optB88-vdW", "starting_structure": "a measured one from the Crystallography Open Database", "before_relaxation": {"space_group": "Fm-3m", "cell": {"a": 5.94}, "sites": [["Pb", "4a", 0, 0, 0], ["F", "8c", 0.25, 0.25, 0.25]]}}, "values": {"volume_Å3_per_atom": 17.6, "density_g_per_cm3": 7.71, "formation_energy_eV_per_atom": -2.528, "band_gap_eV": 4.46, "least_direct_gap_eV": 4.61, "magnetic_order": "none"}, "measured": ["Measured at an unlisted temperature: a = 5.940 Å (Achary and Tyagi, Powder Diffraction, 2005; COD 9014557). The relaxed volume is 0.8% larger."], "notes_on_the_results": {"notes": ["Relaxed PbF₂: space group Fm-3m, 3 atoms in the primitive cell, 17.60 Å³ per atom, 7.71 g/cm³", "Neighbours: Pb has 8 F at 2.58 Å [PbF₈ cube]. F has 4 Pb at 2.58 Å.", "Formation energy: −2.528 eV per atom, from fcc Pb (space group Fm-3m) and F₂ molecules.", "Magnetism: no moments survive from a start with parallel spins.", "Band gap (optB88-vdW): 4.46 eV, indirect, from W to X. The least direct gap is 4.61 eV, at X. Spin–orbit coupling, which is left out, may narrow this gap. In our tests on 186 insulators with lead, pooled over methods from PBE and r²SCAN to hybrids and G₀W₀, it took 0.3 eV off the gap in the median, and up to 1.4."]}, "run_times": {"this_calculation": ["VASP, optB88-vdW single point (3 atoms, 5×5×5 k-mesh, spin-polarised, light settings): 15 s on 16 vCPUs (Intel Xeon).", "The learned potential PET-OMat, finite-difference Hessian to precondition DFT's relaxation, 2 runs (3 atoms): 7 to 10 s each on 4 vCPUs (AMD EPYC).", "VASP, optB88-vdW relaxation, 2 runs (3 atoms, 3 steps): 27 s (5×5×5 k-mesh) and 39 s (7×7×7 k-mesh) on 16 vCPUs (AMD EPYC).", "VASP, optB88-vdW single point with band energies (3 atoms, 6×6×6 k-mesh, bands at 56 k-points): 23 s on 16 vCPUs (Intel Xeon).", "Together these used 29 vCPU-minutes."]}}